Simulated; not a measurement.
{"formula": "Ca4SbNSe", "space_group": "Cmcm", "property": "refractive index and optical absorption", "method": {"name": "r²SCAN+rVV10 by independent particles, moved to HSE06's gap, without excitons, local fields, phonons or spin–orbit coupling", "program": "dft", "known_error": "In our tests on 54 crystals with direct gaps over 1.2 eV, it missed the refractive index measured below the gap by 3% on average, while Abbe numbers were about a quarter too high, and absorption near the edge was often only half the measured."}, "notes": ["If p, d or f levels of Sb form a band edge, spin–orbit coupling mixes them, which can brighten a weak or forbidden transition, though not one that parity forbids, and can shrink the spread between polarisations.", "The onsets share the error of HSE06's gap. In our tests on 150 semiconductors to which it gave 1 to 4 eV, HSE06 missed the measured gap by 0.3 eV on average, and was up to about 1 eV too narrow in ionic ones.", "Coordinates of k are in the reciprocal axes of the conventional cell.", "The remaining notes are on the crystal's structure and ground state.", "Without spin–orbit coupling, a narrow gap in r²SCAN+rVV10 of a compound of Sb, Te, Hg or Tl can be too wide as well as too narrow."], "caution": "Some of these results are doubtful; see the notes after them.", "values": {"refractive_index_at_long_wavelengths": 2.56, "electronic_permittivity": 6.53, "refractive_index_at_589_nm": 2.88, "refractive_index_at_589_nm_by_polarisation": {"along a": 2.91, "along b": 2.79, "along c": 2.94}, "birefringence_at_long_wavelengths": 0.057, "birefringence_at_589_nm": 0.146, "abbe_number": null, "onset_of_direct_absorption_at_1_per_μm_eV": 1.96, "onset_above_band_gap_eV": 0.4, "onset_of_direct_absorption_at_10_per_μm_eV": 2.89, "direct_absorption_at_589_nm_per_μm": 1.8, "efficiency_of_an_ideal_solar_cell_0.5_μm_thick_by_direct_absorption_percent": 16.9}, "structure": {"cell": {"a": 6.639, "b": 15.485, "c": 6.658}, "sites": [["Ca", "4c", 0, 0.0892, 0.25], ["Ca", "4c", 0, 0.4074, 0.25], ["Ca", "8d", 0.25, 0.25, 0], ["Sb", "4c", 0, 0.6064, 0.25], ["N", "4c", 0, 0.2472, 0.25], ["Se", "4c", 0, 0.8887, 0.25]], "relaxed_in": "r²SCAN+rVV10", "starting_structure": "a calculated one from the Alexandria database"}, "ground_state": {"method": "r²SCAN+rVV10", "program": "dft", "energy_above_hull_meV_per_atom": 83, "magnetic_order": "none"}, "notes_on_the_results": {"notes": ["Every transition is moved up by 0.51 eV, which makes the least direct gap 1.90 eV, as in HSE06. The band gap in HSE06 is 1.56 eV, and without phonons nothing is absorbed between the two.", "The transition across r²SCAN+rVV10's least direct gap, at the zone-boundary point k = (0, 1, 0), is weak: its Kane energy 2|p|²/m is 0.49 eV, as a mean over polarisations (0.00 along a, 0.00 along b and 1.5 along c). The first transition at that point whose mean Kane energy is 1 eV or more lies 0.93 eV higher.", "Some polarisation reaches 1 per μm at 1.92 eV, and at 2.50 eV all of them do, a spread of 0.58 eV. By axis, it is first reached at 1.97 eV along a, 2.50 eV along b and 1.92 eV along c.", "Up to 9 eV, the mean ε₂, smoothed by 0.1 eV, has peaks of 9.2 at 4.3 eV and 8.9 at 5.1 eV.", "Light of 589 nm lies above the direct gap, so the index there is the real part of a complex one, which we haven't tested and which can change fast with the wavelength. The mean index rises by 0.2560 from 656 to 486 nm, for an Abbe number of 7.3, which doesn't count, since the crystal absorbs at or near those wavelengths.", "Sunlight (AM1.5G) offers 26.9 mA/cm² above the band gap of 1.56 eV, of which a film 500 nm thick on a mirror, with no reflection at its front, absorbs 14.7 by direct transitions. With only the radiative loss of a perfect absorber with that gap, a film's efficiency would be 16.9%. With so indirect a gap a real film also absorbs with a phonon's help, as silicon does, and could be far more efficient.", "Spin–orbit coupling, which is left out, narrows the band gap by 0.12 eV, but hardly changes the least direct one."]}, "run_times": {"this_property": ["HSE06 single point (14 atoms, 48 k-points): 21 s on 16 vCPUs (AMD EPYC).", "r²SCAN+rVV10 single point with independent-particle optics (14 atoms, 75 k-points, 179 bands, k·p interpolation between the k-points): 49 s on 4 vCPUs (AMD EPYC).", "r²SCAN+rVV10 single point with independent-particle optics (14 atoms, 75 k-points, 1 k-point for the optics, 62 empty bands): 27 s on 4 vCPUs (AMD EPYC).", "Together these used 11 vCPU-minutes."]}}